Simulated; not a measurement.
{"formula": "SrCuAu4Al2", "space_group": "R-3m", "property": "relaxed structure and formation energy", "method": {"name": "r²SCAN", "program": "our DFT code", "known_error": "On alloys and other crystals with few anions or none in our tests, it missed measured formation enthalpies by 0.05 eV per atom and volumes by 1.5% on average. Its competing phases and elements may have used any of our builds. Put on one zero, their energies agreed within 0.13 meV per atom in nine of ten, but about one magnetic run in fifty ended in another state."}, "notes": ["A learned potential took the relaxation's first steps, and DFT finished it. No distortion of lower symmetry was looked for, except any that an order of spins or orbitals brings, so the crystal may be unstable against one.", "The values with spin–orbit coupling rest on a further run, with no atom moved. All the others leave it out. In our tests on six compounds, our DFT code and VASP differed by 0.01 eV per atom on average in the coupling's effect on the formation energy.", "The hull is built from a list of measured and predicted phases of these elements, in the same method. Most of those were relaxed by a learned potential and then loosely by DFT, which in a few left the potential's cell as it was.", "In our tests the cohesive energies of 22 transition metals missed by 0.4 eV per atom on average, and a compound carries its elements' errors in proportion.", "The states at the Fermi level are averaged over about 0.1 eV.", "A label such as Au1 counts that element's sites, in the structure's order.", "The formation energy is relative to fcc Sr (ferromagnetic in r²SCAN, unlike the real metal; the moments lower that metal by about 8 meV per Sr atom), fcc Cu, fcc Au and fcc Al.", "Our list of phases has no other structure of this formula, so none was compared."], "values": {"formation_energy_eV_per_atom": -0.461, "energy_above_hull_meV_per_atom": 89, "cohesive_energy_eV_per_atom": 3.78, "band_gap_eV": 0.0, "states_at_fermi_level_per_eV_per_atom": 0.34, "unenhanced_sommerfeld_coefficient_mJ_per_K2_per_mol_of_atoms": 0.81, "density_g_per_cm3": 10.63, "volume_Å3_per_atom": 19.39, "magnetic_order": "none", "formation_energy_with_spin_orbit_eV_per_atom": -0.475, "band_gap_with_spin_orbit_eV": 0.0, "states_at_fermi_level_with_spin_orbit_per_eV_per_atom": 0.34, "dimensions_of_bonding": 3, "is_polar": false, "nearest_neighbours_Å": {"Au–Al": 2.62, "Cu–Au": 2.64, "Sr–Au": 3.26}, "neighbours": {"Sr": "6 Au at 3.26 Å and 6 Al at 3.77 Å", "Cu": "8 Au (2 at 2.64 and 6 at 2.66 Å) [cube]", "Au1": "3 Cu at 2.66 Å, 4 Al (3 at 2.73 and 1 at 2.77 Å) and 6 Au (3 at 3.05 and 3 at 3.08 Å)", "Au2": "3 Al at 2.62 Å, 1 Cu at 2.64 Å, 3 Au at 3.08 Å and 3 Sr at 3.26 Å", "Al": "7 Au (3 at 2.62, 3 at 2.73 and 1 at 2.77 Å), 3 Cu at 3.16 Å and 3 Sr at 3.77 Å"}, "lowest_mixture_of_other_formulas": [{"formula": "Sr2Au6Al3", "space_group": "R-3c", "share_of_atoms": 0.625, "formation_energy_eV_per_atom": -0.702, "structure_is_by_analogy": true}, {"formula": "Cu2AuAl", "space_group": "Pmmn", "share_of_atoms": 0.227, "formation_energy_eV_per_atom": -0.245, "structure_is_by_analogy": true}, {"formula": "CuAu4Al2", "space_group": "R-3m", "share_of_atoms": 0.08, "formation_energy_eV_per_atom": -0.293, "structure_is_from": "Alexandria"}, {"formula": "SrAu5", "space_group": "P6/mmm", "share_of_atoms": 0.068, "formation_energy_eV_per_atom": -0.482, "structure_is_from": "the Materials Project"}], "energy_above_that_mixture_meV_per_atom": 89}, "structure": {"cell": {"a": 4.361, "c": 28.256}, "sites": [["Sr", "3a", 0, 0, 0], ["Cu", "3b", 0, 0, 0.5], ["Au", "6c", 0, 0, 0.1362], ["Au", "6c", 0, 0, 0.4066], ["Al", "6c", 0, 0, 0.2342]], "relaxed_in": "r²SCAN", "before_relaxation": {"source": "a calculated one from the Alexandria database", "space_group": "R-3m", "cell": {"a": 4.425, "c": 28.295}, "sites": [["Sr", "3a", 0, 0, 0], ["Cu", "3b", 0, 0, 0.5], ["Au", "6c", 0, 0, 0.1343], ["Au", "6c", 0, 0, 0.4053], ["Al", "6c", 0, 0, 0.2344]]}}, "notes_on_the_results": {"notes": ["No lower state came from starting with parallel spins."]}, "run_times": {"relaxation_and_ground_state": ["The learned potential PET-MAD, first guess at the structure, which DFT may not use (8 atoms): 13 s on 4 vCPUs (AMD EPYC).", "Our DFT code, r²SCAN single point, 5 runs (8 atoms): from 10 s (64 k-points, spin-polarised) to 20 s (722 k-points) on 4 vCPUs (Intel Xeon), summing to 74 s.", "Our DFT code, r²SCAN relaxation, 2 runs (8 atoms): 8 s (338 k-points, 6 steps) and 10 s (722 k-points, 4 steps) on 16 vCPUs (AMD EPYC).", "Our DFT code, r²SCAN single point with band energies (8 atoms, 392 k-points, bands at 156 k-points): 6 s on 16 vCPUs (AMD EPYC).", "Our DFT code, r²SCAN single point with density of states (8 atoms, 121 k-points, 968-point k-mesh for the density of states): 21 s on 4 vCPUs (Intel Xeon).", "Our DFT code, r²SCAN+SOC single point with density of states (8 atoms, 121 k-points, 968-point k-mesh for the density of states): 18 s on 16 vCPUs (AMD EPYC).", "Together these used 18 vCPU-minutes."]}}